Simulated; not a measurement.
{"formula": "URhGa5", "space_group": "P4/mmm", "property": "surface energy and work function", "of": {"face": "(0 0 1)", "termination": "half a plane of Rh, with 2 Ga at 1.35 Å beneath it as cut"}, "method": {"name": "r²SCAN on a slab", "program": "dft", "known_error": "In our r²SCAN tests on four faces of Fe and Ni, work functions were 0.25 to 1.0 eV too low, and Fe's mean surface energy matched measurement; other magnets' are untested."}, "notes": ["The slab was started in the crystal's magnetic order, and no other was tried at the face.", "Its f electrons can settle in other orbitals than the crystal's, which isn't checked directly. In our tests that moved a metal's surface energy by about 0.1 J/m², and made an oxide's far too high.", "The surface stress is rough: in our test on one face of a metal, it went from 0.8 to 1.9 N/m with the mesh and the thickness.", "The moments are sizes, for each element's outermost atoms, however deep those lie. Each is within a sphere whose radius is about 0.4 of its atom's shortest bond, so a change in that bond at the face changes the value by that alone.", "The cut leaves half of one plane on each side, and a face that ends in a whole plane can have very different values.", "The cut breaks 21.7 Rh–Ga (2.53 Å), 10.9 Ga–Ga (2.69 Å) and 5.4 U–Rh (3.44 Å) bonds per nm², for the two new faces together.", "The slab is bare and stoichiometric. A learned potential (PET-OMat) chose its cut and starting positions, from which r²SCAN relaxed it. A reconstruction may have been missed, and no other thickness was tried.", "The values leave out spin–orbit coupling.", "The remaining notes are on the crystal's structure and ground state.", "A partly filled 5f shell has several states in r²SCAN, and a calculation can end in one that is up to 0.1 eV per atom above the lowest, with another gap and another ranking of the magnetic orders. In our tests, r²SCAN's volumes for metals with moments on uranium ran from 4% too small to 7% too large.", "DFT can miss strong correlation in the 5f bands of uranium, so the real states at the Fermi level may be quite different.", "r²SCAN can give a metal moments that are too large, or that the real one lacks, and can choose the wrong order."], "caution": "Some of these results are doubtful; see the notes after them.", "values": {"surface_energy_J_per_m2": 1.53, "work_function_eV": 4.45, "tensile_surface_stress_averaged_over_directions_N_per_m": -0.3, "outer_atoms_move_out_from_slab_middle_A": {"Rh": -0.74}, "moment_within_spheres_of_topmost_atoms_μB": {"U": 2.08}, "their_moment_within_spheres_in_the_crystal_μB": {"U": 2.21}}, "structure": {"cell": {"a": 4.29, "c": 6.878}, "sites": [["U", "1a", 0, 0, 0], ["Rh", "1b", 0, 0, 0.5], ["Ga", "1c", 0.5, 0.5, 0], ["Ga", "4i", 0, 0.5, 0.3041]], "relaxed_in": "r²SCAN", "starting_structure": "a calculated one from the Materials Project", "slab": {"atoms": 28, "thickness_A": 13.8, "surface_cell": {"a": 6.07, "b": 6.07, "gamma": 90.0}}}, "ground_state": {"method": "r²SCAN", "program": "dft", "energy_above_hull_meV_per_atom": 0, "magnetic_order": "antiferromagnetic"}, "notes_on_the_results": {"notes": ["Those differ slightly, which adds to the error of any difference between the runs, and can by itself fail a check.", "Relaxing forms new U–Rh bonds of 2.60 Å in place of severed ones.", "Another cut of this face gives 1.25 J/m², as the mean of its two sides.", "The remaining notes are on the crystal's structure and ground state.", "The ground state's moments on uranium are the spins alone, without the orbital moments that spin–orbit coupling brings. The real moments on uranium, and their order, may be quite different, and in many such metals they vanish.", "Spin–orbit coupling takes the ground state's density of states at the Fermi level from 0.38 to 0.23 per eV per atom."]}, "run_times": {"this_property": ["The learned potential PET-OMat, first guess at the structure, which DFT may not use (14 atoms): 9 s on 4 vCPUs (AMD EPYC).", "The learned potential PET-OMat, screening and relaxations of candidate slabs, 3 runs (at most 96 atoms): from 36 s (1 face) to 3.8 min (12 faces) on 16 vCPUs (AMD EPYC), summing to 5.7 min.", "r²SCAN relaxation in a fixed cell, 2 runs (spin-polarised, cell with vacuum): 32 min (42 atoms, 25 k-points, 5 steps) and 55 min (70 atoms, 12 k-points, 6 steps) on 16 vCPUs.", "r²SCAN single point, 2 runs (spin-polarised, cell with vacuum): 29 min (42 atoms, 49 k-points) and 2.5 h (70 atoms, 27 k-points) on 16 vCPUs (Intel Xeon).", "r²SCAN single point, 6 runs (spin-polarised): from 24 s (28 atoms, 81 k-points, cell with vacuum) to 6.9 min (56 atoms, 45 k-points, cell with vacuum) on 16 vCPUs, summing to 22 min.", "r²SCAN relaxation in a fixed cell, 2 runs (spin-polarised, cell with vacuum): 64 s (28 atoms, 36 k-points, 5 steps) and 3.4 min (56 atoms, 18 k-points, 4 steps) on 16 vCPUs.", "Together these used 80 vCPU-hours.", "These runs were for 4 cuts of its faces together."]}}